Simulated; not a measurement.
{"formula": "Fe5Ni5Ir2", "space_group": "C2/m", "property": "relaxed structure and formation energy", "method": {"name": "r²SCAN", "program": "dft", "known_error": "On magnetic metals in our tests, it missed measured formation enthalpies by 0.08 eV per atom and volumes by 2% on average. Its competing phases and elements may have used any of our builds. Put on one zero, their energies agreed within 0.13 meV per atom in nine of ten, but about one magnetic run in fifty ended in another state."}, "notes": ["A learned potential took the relaxation's first steps, and DFT finished it. No distortion of lower symmetry was looked for, except any that an order of spins or orbitals brings, so the crystal may be unstable against one.", "The values with spin–orbit coupling rest on a further run, with no atom moved and the spins started along c. All the others leave it out.", "The hull is built from a list of measured and predicted phases of these elements, in the same method. Most of those were relaxed by a learned potential and then loosely by DFT, which in a few left the potential's cell as it was.", "In our tests the cohesive energies of 22 transition metals missed by 0.4 eV per atom on average, and a compound carries its elements' errors in proportion.", "The states at the Fermi level are averaged over about 0.1 eV.", "A label such as Fe1 counts that element's sites, in the structure's order.", "The formation energy is relative to ferromagnetic bcc Fe, ferromagnetic fcc Ni and fcc Ir.", "Our list of phases has no other structure of this formula, so none was compared.", "r²SCAN puts the magnetic metals Cr, Fe and Co too low in energy beside many of their compounds, so one that has been made can seem unstable, most of all where that element is among its competing phases. In our tests, the formation energies of CoSb, Co₂P, Zr₂Co, HfCo₂, FeGe, FeSi and Cr₃Si lay about 0.1 to 0.2 eV per atom above measured ones, but those of Pt's alloys with Cr or Fe (CrPt₃, FePt, FePt₃ and Fe₃Pt) lay about as far below.", "r²SCAN can give a metal moments that are too large, or that the real one lacks, and can choose the wrong order."], "caution": "Some of these results are doubtful; see the notes after them.", "values": {"formation_energy_eV_per_atom": -0.069, "energy_above_hull_meV_per_atom": 85, "cohesive_energy_eV_per_atom": 5.14, "band_gap_eV": 0.0, "states_at_fermi_level_per_eV_per_atom": 0.67, "unenhanced_sommerfeld_coefficient_mJ_per_K2_per_mol_of_atoms": 1.58, "density_g_per_cm3": 11.1, "volume_Å3_per_atom": 11.93, "magnetic_order": "ferromagnetic", "kind_of_order_is_decided_in_this_method": false, "net_moment_μB_per_formula_unit": 19.85, "formation_energy_with_spin_orbit_eV_per_atom": -0.07, "band_gap_with_spin_orbit_eV": 0.0, "states_at_fermi_level_with_spin_orbit_per_eV_per_atom": 0.68, "dimensions_of_bonding": 3, "is_polar": false, "nearest_neighbours_Å": {"Fe–Fe": 2.47, "Fe–Ni": 2.47, "Ni–Ni": 2.5, "Fe–Ir": 2.54}, "neighbours": {"Fe1": "4 Fe (2 at 2.47 and 2 at 2.48 Å) and 8 Ni (4 at 2.49 and 4 at 2.65 Å) [cuboctahedron]", "Fe2": "3 Fe (1 at 2.48 and 2 at 2.68 Å), 7 Ni at 2.49 to 2.57 Å and 2 Ir at 2.54 and 2.55 Å [cuboctahedron]", "Fe3": "6 Ni at 2.47 to 2.64 Å, 3 Fe (1 at 2.47 and 2 at 2.68 Å) and 3 Ir (2 at 2.56 and 1 at 2.62 Å) [cuboctahedron]", "Ni1": "2 Ni at 2.55 Å, 6 Fe (4 at 2.56 and 2 at 2.64 Å) and 4 Ir at 2.60 Å [cuboctahedron]", "Ni2": "8 Fe at 2.47 to 2.65 Å and 4 Ni (1 at 2.50, 1 at 2.57 and 2 at 2.58 Å) [cuboctahedron]", "Ni3": "6 Fe (2 at 2.49, 2 at 2.57 and 2 at 2.63 Å), 3 Ni (1 at 2.50, 1 at 2.55 and 1 at 2.57 Å) and 3 Ir (2 at 2.59 and 1 at 2.62 Å) [cuboctahedron]", "Ir": "5 Fe at 2.54 to 2.62 Å, 5 Ni (2 at 2.59, 2 at 2.60 and 1 at 2.62 Å) and 2 Ir at 2.68 Å [cuboctahedron]"}, "lowest_mixture_of_other_formulas": [{"formula": "FeNi3", "space_group": "Pm-3m", "share_of_atoms": 0.556, "formation_energy_eV_per_atom": -0.13, "structure_is_from": "the Materials Project"}, {"formula": "FeIr", "space_group": "Pm-3m", "share_of_atoms": 0.222, "formation_energy_eV_per_atom": -0.2, "structure_is_by_analogy": true}, {"formula": "Fe3Ir", "space_group": "P4/mmm", "share_of_atoms": 0.222, "formation_energy_eV_per_atom": -0.164, "structure_is_by_analogy": true}], "energy_above_that_mixture_meV_per_atom": 85}, "structure": {"cell": {"a": 11.202, "b": 3.695, "c": 7.834, "beta": 117.97}, "sites": [["Fe", "2a", 0, 0, 0], ["Fe", "4i", 0.0817, 0, 0.7555], ["Fe", "4i", 0.2428, 0, 0.2383], ["Ni", "2d", 0, 0.5, 0.5], ["Ni", "4i", 0.3314, 0, 0.0033], ["Ni", "4i", 0.4225, 0, 0.7578], ["Ir", "4i", 0.1652, 0, 0.5054]], "relaxed_in": "r²SCAN", "before_relaxation": {"source": "a calculated one from the Alexandria database", "space_group": "C2/m", "cell": {"a": 10.994, "b": 3.698, "c": 7.946, "beta": 117.06}, "sites": [["Fe", "2a", 0, 0, 0], ["Fe", "4i", 0.0824, 0, 0.757], ["Fe", "4i", 0.2442, 0, 0.2399], ["Ni", "2d", 0, 0.5, 0.5], ["Ni", "4i", 0.3325, 0, 0.0019], ["Ni", "4i", 0.422, 0, 0.7591], ["Ir", "4i", 0.1641, 0, 0.5036]]}}, "notes_on_the_results": {"notes": ["The magnetic order is undecided, since the lowest states are too close to rank with confidence."]}, "run_times": {"relaxation_and_ground_state": ["The learned potential PET-OMat, first guess at the structure, which DFT may not use (12 atoms): 7 s on 4 vCPUs (Intel Xeon).", "r²SCAN single point (12 atoms, 81 k-points, spin-polarised): 34 s on 4 vCPUs (Intel Xeon).", "r²SCAN single point, 35 runs: from 14 s (12 atoms, 375 k-points, light settings) to 3.0 min (24 atoms, 392 k-points, spin-polarised) on 16 vCPUs (Intel Xeon), summing to 34 min.", "r²SCAN relaxation, 4 runs (spin-polarised): from 51 s (12 atoms, 288 k-points, 7 steps) to 89 s (24 atoms, 144 k-points, 6 steps) on 16 vCPUs (Intel Xeon), summing to 4.3 min.", "r²SCAN single point with band energies, 2 runs (12 atoms, 784 k-points, spin-polarised): 76 s (bands at 215 k-points) and 1.7 min (bands at 214 k-points) on 16 vCPUs (Intel Xeon).", "r²SCAN single point with density of states (12 atoms, 144 k-points, 1,152-point k-mesh for the density of states, spin-polarised): 66 s on 16 vCPUs (Intel Xeon).", "r²SCAN+SOC single point with density of states (12 atoms, 144 k-points, 1,152-point k-mesh for the density of states): 85 s on 16 vCPUs (Intel Xeon).", "Together these used 12 vCPU-hours."]}}